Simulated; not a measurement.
{"formula": "Ga4SnS7", "space_group": "Pc", "property": "point defect", "of": {"defect": "Ga on Sn's site"}, "method": {"name": "DD-RSH-CAM supercell at one k-point, with the atoms held where r²SCAN left them after a search in PBEsol, and corrected for its size", "program": "VASP 6.6.1, with our DFT code for the band gap and the permittivities, and pydefect 0.10.1 for the correction"}, "notes": ["Charges from +1 to −1 were calculated, in a supercell of 48 atoms whose images lie 9.7 Å apart. There, at one mean-value k-point, away from Γ, VASP relaxed ten defect structures with PBEsol, and then, with r²SCAN, the best at each charge that the defect held. A relaxation stops, often at its first step in the second functional, once it is predicted to gain under 4 meV more in the first or 8 meV in the second, and that gain is counted. One that runs out of steps may have up to 50 meV left. The size correction (after Kumagai and Oba) uses a static permittivity of 8 to 21 by axis.", "VASP then ran DD-RSH-CAM on three of the defect's structures and on the perfect cell, with the atoms held. Those are the states that were stable in r²SCAN or might become so, and the hybrid hasn't tested any other charge. The valence-band top is the perfect cell's highest level, moved by r²SCAN's step from its k-point to the true top, and the gap of 3.8 eV is DD-RSH-CAM's by our DFT code. These values leave out spin–orbit coupling, which hardly changes the ground state's gap. DD-RSH-CAM's share of exact exchange falls from 100% at short range to 18% at long range, which is the inverse of the crystal's electronic permittivity, and is half way between at 0.4 Å.", "Only the nearest neighbours are listed, so longer bonds may be left out.", "The remaining notes are on the crystal's structure and ground state.", "The gap in r²SCAN is typically 20 to 30% too narrow, by our tests."], "structure": {"cell": {"a": 7.31, "b": 6.42, "c": 12.515, "beta": 106.36}, "sites": [["Ga", "2a", 0, 0.0605, 0], ["Ga", "2a", 0.2491, 0.4251, 0.508], ["Ga", "2a", 0.3703, 0.2469, 0.2424], ["Ga", "2a", 0.5044, 0.0726, 0.0022], ["Sn", "2a", 0.8489, 0.3677, 0.1984], ["S", "2a", 0.0916, 0.0642, 0.1915], ["S", "2a", 0.2163, 0.2435, 0.9294], ["S", "2a", 0.3629, 0.4198, 0.6924], ["S", "2a", 0.4771, 0.2628, 0.4367], ["S", "2a", 0.6029, 0.0608, 0.1935], ["S", "2a", 0.7325, 0.2586, 0.9565], ["S", "2a", 0.9626, 0.2702, 0.4358]], "relaxed_in": "r²SCAN", "starting_structure": "a measured one from the Crystallography Open Database"}, "values": {"host_band_gap_eV": 3.78, "stable_charges": [1, -1], "further_charges_may_be_stable": true, "transition_levels": [{"charges": "+1/-1", "above_valence_band_eV": 1.91, "below_conduction_band_eV": 1.87}]}, "ground_state": {"method": "r²SCAN", "program": "our DFT code", "energy_above_hull_meV_per_atom": 0, "magnetic_order": "none"}, "notes_on_the_results": {"notes": ["As the Fermi level rises through the gap, the defect's charge goes from +1 to −1. (+1/−1) lies 1.91 eV above the valence-band top and 1.87 eV below the conduction-band bottom. It takes more than one electron at once, but there the charge 0 lies 0.07 eV higher, so near that a negative U isn't shown.", "Counting from the valence-band top, the study from r²SCAN's energies, in HSE06's gap of 3.2 eV, has (+1/−1) at 1.46 eV. That puts (+1/−1) 1.78 eV below HSE06's conduction-band bottom.", "At a charge of −1, it has 3 S at 2.71 to 2.93 Å, where Sn had 4 S at 2.65 to 2.99 Å (of which 1 S is now 3.31 Å away). At a charge of +1, it has 4 S at 2.28 to 2.43 Å, where Sn had 4 S at 2.65 to 2.99 Å, and lies 1.3 Å off the site, and one S atom has moved 0.8 Å towards the defect's site."], "on_the_method": {"known_error": "This sort of defect wasn't checked systematically, but donors' levels deeper than 0.1 eV were 0.4 eV from measured ones on average, and anion vacancies' 0.2 eV."}}, "run_times": {"this_property": ["Our DFT code, r²SCAN DFPT permittivity and Born charges with their ground state (24 atoms, 36 k-points, further k-points of its own for the field's response): 62 s on 16 vCPUs (AMD EPYC).", "Our DFT code, RPA@r²SCAN dielectric matrix at one q-point with its ground state (24 atoms, 2 k-points, 2,351 empty bands, 100 eV screening cutoff): 2.1 min on 16 vCPUs (AMD EPYC).", "Our DFT code, DD-RSH-CAM single point (24 atoms, 24 k-points): 2.4 min on 32 vCPUs (AMD EPYC).", "Our DFT code, DD-RSH-CAM's screened stand-in single point with band energies (24 atoms, 24 k-points, bands at 2 k-points): 4.4 min on 32 vCPUs (AMD EPYC).", "Our DFT code, r²SCAN single point (24 atoms, 24 k-points): 23 s on 4 vCPUs (AMD EPYC).", "Our DFT code, HSE06 single point with band energies (24 atoms, 24 k-points, bands at 2 k-points): 3.1 min on 32 vCPUs (AMD EPYC).", "Our DFT code, r²SCAN single point with band energies (24 atoms, 36 k-points, bands at 4 k-points): 13 s on 16 vCPUs (AMD EPYC).", "Our DFT code, r²SCAN DFPT Γ-point phonons, permittivity and Born charges with their ground state (24 atoms, 36 k-points, further k-points of its own for the field's response): 2.8 min on 16 vCPUs (AMD EPYC).", "pydefect, finite-size charge corrections, 11 runs: 2 to 3 s each on 4 vCPUs, summing to 25 s.", "Its runs, timed or not, include those on the perfect crystal, and the semilocal search for the defect's structures."]}}